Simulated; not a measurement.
{"formula": "MnSc3S6", "space_group": "R3", "property": "orbital make-up of the electronic states", "method": {"name": "r²SCAN, with Löwdin's projections of the states", "program": "our DFT code", "known_error": "In our tests on 61 crystals, our DFT code and VASP agreed within 0.05 eV on a centre and 1 point on a share nine times in ten, but another choice of orbitals often changes a share by 10 to 60% of itself, and typically moves a centre by 0.1 eV, or by 0.3 for an early metal's d and 0.7 for a metal's p."}, "notes": ["Our DFT code projects the states on free atoms' orbitals, made orthogonal by Löwdin's method, and our own script averages over energy, so counts and shares are approximate.", "A shell's centre is the mean energy of the middle 80% of its filled states, over all its element's atoms, and its marks are the means around their 10% and 90% points. Its count includes its share of the bonds, so a formally empty shell has one too.", "Energies are from the Fermi level, and states are counted down to −12 eV, or −17 for Sc 3d and S 3p. A shell may have gaps between its marks, so its centre is a mean and needn't be a level. Weight in a distant band can pull a mark far out, and the centre too.", "Densities of states are of both spins, and are converged to about 5%, except beside narrow peaks and in dips. Those at the Fermi level are averaged over about 0.1 eV, so beside a steep edge they take in its tail.", "The rest of the states lies in shells that aren't named, such as most elements' outer s, or in no orbital, as between the atoms. Most metals' empty p shells aren't projected on, so their neighbours' counts and shares take in part of that weight.", "The d shell of Sc is wide enough to take in part of the neighbours' states, so its weight in the filled states and at the Fermi level can be too high.", "The remaining notes are on the crystal's structure and ground state.", "Without a U, r²SCAN can turn an insulating sulfide or selenide with moments into a metal, as r²SCAN did GaV₄S₈ in our tests, though most such metals had no gap in HSE06 either.", "r²SCAN can give a metal moments that are too large, or that the real one lacks, and can choose the wrong order."], "caution": "The crystal's structure or ground state is in some doubt; see the notes after the results.", "values": {"filled_shells": {"Mn 3d": {"electrons_per_atom": 5.2, "centre_eV": -3.36, "lower_mark_eV": -4.5, "upper_mark_eV": -1.4}, "Sc 3d": {"electrons_per_atom": 1.6, "centre_eV": null, "lower_mark_eV": null, "upper_mark_eV": -1.3}, "S 3p": {"electrons_per_atom": 4.8, "centre_eV": -2.71, "lower_mark_eV": -4.5, "upper_mark_eV": -1.1}}, "states_at_the_fermi_level_per_eV_per_atom": 0.41, "mean_states_per_eV_per_atom_in_ranges_from_the_fermi_level": {"−1.5 to 0 eV": 0.46, "−0.3 to 0 eV": 0.33, "0 to 0.3 eV": 0.33, "0 to 1.5 eV": 0.089}, "shares_at_the_fermi_level_percent": {"S 3p": 57, "Mn 3d": 27, "Sc 3d": 12, "the rest": 5}, "states_at_the_fermi_level_per_eV_per_atom_of_its_element": {"Mn 3d": 1.08, "Sc 3d": 0.16, "S 3p": 0.39}}, "structure": {"cell": {"a": 6.367, "c": 17.399}, "sites": [["Mn", "3a", 0, 0, 0], ["Sc", "3a", 0, 0, 0.191], ["Sc", "3a", 0, 0, 0.4985], ["Sc", "3a", 0, 0, 0.6898], ["S", "9b", 0.0048, 0.6983, 0.0917], ["S", "9b", 0.0114, 0.3587, 0.2613]], "relaxed_in": "r²SCAN", "starting_structure": "a calculated one from the Alexandria database"}, "ground_state": {"method": "r²SCAN", "program": "our DFT code", "energy_above_hull_meV_per_atom": 94, "magnetic_order": "ferromagnetic"}, "notes_on_the_results": {"notes": ["Part of Sc 3d lies far down, among the s bands, which pull its lower mark down to −9.8 eV, and can pull its centre too, which comes out at −3.25 eV, so neither is given as a value.", "Within 1.5 eV of the Fermi level the density of states, per eV and atom and averaged over about 0.1 eV, is highest (0.97) at −1.00 eV. Unaveraged, it is under 0.002, as in a gap or a very light band, from about +0.28 to +1.33 eV.", "The remaining notes are on the crystal's structure and ground state.", "The Mn ions lie on a symmetry axis and, by a rough count from the net moment, may have their d level partly filled. Uniform strains that split it led to no clearly lower state, but no run started from a Jahn–Teller distortion that alternates from ion to ion. So r²SCAN could have missed a gap that needs such a distortion, or an order of the orbitals or charges."]}, "run_times": {"this_property": ["Our DFT code, r²SCAN single point with density of states (10 atoms, 7×7×7 k-mesh, 13×13×13 k-mesh for the density of states, spin-polarised): 95 s on 16 vCPUs (AMD EPYC)."]}}